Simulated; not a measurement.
{"formula": "HfCo", "space_group": "Pm-3m", "property": "relaxed structure and ground state", "method": {"name": "RPBE", "program": "dft", "in_general": "The crystal is relaxed with density functional theory in a plane-wave PAW code, using RPBE, a GGA functional, with spin. DFT starts from a learned potential's guess (PET-MAD or PET-OMat) where that lies near the starting structure, and from the starting structure too where the guess goes far. A few collinear magnetic orders are tried wherever a moment survives, and the relaxation keeps the starting symmetry unless such an order lowers it. All this is at 0 K, for perfectly ordered crystals, without zero-point energy, spin–orbit coupling, a Hubbard U or long-range dispersion forces."}, "structure": {"cell": {"a": 3.198}, "sites": [["Hf", "1a", 0, 0, 0], ["Co", "1b", 0.5, 0.5, 0.5]], "relaxed_in": "RPBE", "starting_structure": "a measured one from the Crystallography Open Database", "before_relaxation": {"space_group": "Pm-3m", "cell": {"a": 3.164}, "sites": [["Hf", "1a", 0, 0, 0], ["Co", "1b", 0.5, 0.5, 0.5]]}}, "values": {"volume_Å3_per_atom": 16.36, "density_g_per_cm3": 12.05, "formation_energy_eV_per_atom": -0.376, "band_gap_eV": 0.0, "magnetic_order": "ferromagnetic", "net_spin_moment_μB_per_formula_unit": 0.95, "largest_atomic_spin_moment_μB": 1.15}, "measured": ["Measured at an unlisted temperature: a = 3.164 Å (Journal of the Less-Common Metals 64, 277, 1979; COD 1525530). The relaxed volume is 3.3% larger."], "notes_on_the_results": {"notes": ["Relaxed HfCo: space group Pm-3m, 2 atoms in the primitive cell, 16.36 Å³ per atom, 12.05 g/cm³", "Neighbours: Hf has 8 Co at 2.77 Å and 6 Hf at 3.20 Å. Co has 8 Hf at 2.77 Å and 6 Co at 3.20 Å.", "Formation energy: −0.376 eV per atom, from hcp Hf (space group P6_3/mmc) and ferromagnetic hcp Co (space group P6_3/mmc).", "Magnetism: ferromagnetic, with a net moment of 0.95 μB per formula unit (μ₀M = 0.338 T). The moments within atomic spheres, whose radii are about 0.4 of each atom's shortest bond and so grow with it, are Hf −0.08, Co 1.15 μB.", "This is the lowest state found from six collinear starts. On the structure relaxed from parallel spins, rougher runs with fewer k-points give the states these energies in meV per Co, by the share of Co–Co pairs that are opposed: parallel, 0; 1/6 at 3.20 Å, +13.2; all at 3.20 Å (0.8 μB on Co), +41; 1/3 at 3.20 Å, +45. With each relaxed and with the full k-points, the best other state lies 7.9 meV per Co higher. The best other state turns over less often than the simplest orders do, as with two layers up and two down, or unevenly, as with one spin in four. The lowest of those simplest orders lies at +44 meV per Co with the full k-points. The list leaves out further states, from +50 up.", "Band gap (RPBE): none, so it is a metal. The density of states at the Fermi level, averaged over about 0.1 eV, is 0.48 per eV per atom. Its spin polarisation is 61%, in favour of the majority spin."]}, "run_times": {"this_calculation": ["RPBE single point, 8 runs: from 1 s (2 atoms, 13×13×13 k-mesh, light settings) to 15 s (4 atoms, 1,024 k-points, spin-polarised, light settings) on 4 vCPUs, summing to 44 s.", "RPBE single point (8 atoms, 1,728 k-points, spin-polarised): 43 s on 16 vCPUs (Intel Xeon).", "RPBE relaxation, 5 runs (spin-polarised): from 15 s (2 atoms, 2,916 k-points, 6 steps) to 60 s (8 atoms, 256 k-points, 7 steps) on 4 vCPUs, summing to 2.7 min.", "RPBE single point with band energies (2 atoms, 6,912 k-points, bands at 231 k-points, spin-polarised): 16 s on 4 vCPUs (Intel Xeon).", "Together these used 26 vCPU-minutes."]}}